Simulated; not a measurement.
{"material": "amorphous Si₆₅H₃₅ at 1.802 g/cm³", "family": "covalent amorphous films", "design": {"base": "Si", "second": "H", "second_percent": 35, "third": null, "third_percent": 0, "fourth": null, "fourth_percent": 0, "packing": 84}, "nominal_atomic_percent": {"H": 35.0, "Si": 65.0}, "method": "One cell of this glass, which learned potentials quenched from the melt and DFT then relaxed. One cell's values scatter about the glass's. Springs hindered gas molecules from forming while it was hot, and where there is Si they also hinder any O from bonding to C or H. The density is an input. So fast a quench leaves far more dangling bonds than a real film has, and the composition may really crystallise or unmix. VASP then calculated the cells in r²SCAN+rVV10 at one k-point, without spin. A cell counts as relaxed if no force is over 0.15 eV/Å. A learned potential proposes how the ions follow a strain or a field, and directions in which it slides are pinned. That can leave one cell's modulus a fifth too high. The moduli are Voigt's averages, an upper bound. Neighbours are counted within 0.4 Å of the sum of their covalent radii but not across four-membered rings, and their means are over the atoms other than hydrogen. The mean bond length averages each kind of bond's median, and leaves out bonds to hydrogen. The formation energy is from the elements' crystals and molecules, whose runs had their own cutoff and k-meshes, with no correction. The electrons' responses are plain r²SCAN's. The spectrum is of independent electrons on a finer mesh, with the empty bands raised by HSE06's shift. The index is at 633 nm, from ε∞ in a finite field, with that spectrum's dispersion. A defect's absorption can pull a cell's index below √ε∞.", "check_against_measurements": {"summary": "Against measurements on deposited films, at their measured densities, this method's mean error, and its root-mean-square error in a change, were: Young's modulus 15% high and 31% (9 cases, and 4 with no value); index 31% high and 76% (10 cases, and 7 with no value); dielectric constant κ 4% low and 23% (13 cases, and 1 with no value). Over amorphous materials of all sorts, they were 1% high and 2% for 50 bond lengths, and 1% high and 13% for 53 coordination numbers. The index did no better than predicting no change. No formation energy or thermal conductivity was compared.", "properties": {"Young's modulus": {"bar": "missed, with an error in a change of 31%, against a bar of 22% and 143% for predicting no change", "least_change_taken_as_resolved": "37%"}, "dielectric constant κ": {"bar": "missed, with an error in a change of 23%, against a bar of 15% and 40% for predicting no change", "least_change_taken_as_resolved": "27%"}, "mean bond length": {"bar": "missed, with an error in a change of 2.7% among films, against a bar of 2% and 22% for predicting no change", "least_change_taken_as_resolved": "4%"}, "mean coordination number": {"bar": "missed, with an error in a change of 13% (15% among films), against a bar of 10% and 69% for predicting no change", "least_change_taken_as_resolved": "17%"}}, "failed": {"refractive index": "an error in a change of 76%, against a bar of 3.5% and 18% for predicting no change"}}, "atoms_in_the_cell": {"H": 46, "Si": 85}, "density_g_per_cm3": 1.802, "youngs_modulus_gpa": 52.053, "mean_coordination": 3.988, "mean_bond_length_angstrom": 2.354, "formation_energy_ev_per_atom": 0.172, "pressure_gpa": 0.036, "static_dielectric_constant": 8.727, "refractive_index": 3.13, "bulk_modulus_gpa": 33.521, "shear_modulus_gpa": 20.969, "electronic_dielectric_constant": 7.662, "hse06_gap_between_levels_at_gamma_ev": 1.508, "failures": [], "structure_from_the_learned_potential": {"cubic_cell_side_angstrom": 13.089, "positions_angstrom": {"H": [[1.732, 3.008, 10.868], [0.491, 11.507, 12.635], [12.349, 0.742, 6.756], [11.057, 11.608, 2.04], [1.455, 7.371, 7.379], [3.046, 10.731, 11.362], [10.045, 9.497, 0.062], [11.867, 9.303, 1.724], [4.745, 11.838, 6.551], [2.251, 9.41, 8.119], [6.899, 9.699, 12.986], [8.221, 11.788, 12.965], [8.986, 10.524, 3.581], [0.461, 10.73, 4.961], [11.554, 13.005, 4.67], [1.51, 8.31, 1.607], [12.16, 3.895, 7.394], [4.605, 8.239, 8.559], [8.175, 12.244, 6.211], [3.418, 8.16, 11.862], [3.217, 0.951, 12.398], [12.168, 0.19, 9.335], [0.507, 11.361, 8.86], [5.665, 0.983, 5.476], [1.525, 1.456, 7.015], [5.948, 11.547, 2.3], [2.324, 12.59, 5.221], [11.033, 2.614, 9.095], [8.633, 12.604, 3.887], [11.081, 9.808, 6.731], [5.627, 9.139, 2.466], [0.765, 8.806, 11.89], [6.976, 1.269, 10.229], [7.853, 1.107, 6.413], [2.744, 7.339, 9.872], [2.102, 11.299, 2.602], [2.212, 11.625, 7.238], [5.059, 6.584, 10.083], [2.481, 12.101, 0.396], [6.373, 6.964, 1.397], [10.275, 3.208, 6.893], [5.018, 7.631, 6.347], [3.101, 9.667, 3.316], [10.411, 9.774, 10.993], [8.349, 12.071, 9.236], [6.311, 12.483, 9.965]], "Si": [[1.038, 8.799, 7.522], [10.141, 5.015, 1.977], [7.514, 3.695, 8.398], [1.935, 1.243, 8.433], [4.931, 13.029, 10.027], [10.274, 2.698, 5.488], [3.517, 11.177, 10.022], [6.261, 1.153, 0.363], [3.684, 6.815, 3.357], [8.132, 3.829, 11.752], [8.689, 9.596, 4.708], [4.765, 3.983, 5.731], [3.713, 7.012, 12.767], [4.564, 1.33, 11.871], [10.827, 10.371, 9.69], [0.738, 1.979, 4.137], [0.789, 9.311, 5.279], [8.079, 2.026, 5.262], [7.189, 9.215, 9.882], [11.367, 2.474, 12.199], [12.781, 5.236, 7.196], [2.87, 8.738, 4.458], [7.307, 8.546, 12.126], [11.491, 12.515, 10.421], [0.054, 7.811, 11.03], [6.203, 3.203, 1.615], [12.683, 12.693, 12.452], [4.289, 1.47, 8.372], [9.349, 7.121, 7.103], [9.452, 1.19, 1.511], [4.677, 3.616, 11.258], [8.621, 5.816, 5.294], [12.007, 1.15, 5.367], [1.68, 4.932, 8.39], [12.015, 6.036, 1.067], [10.774, 5.461, 10.162], [5.22, 3.528, 9.034], [8.181, 2.125, 10.07], [11.314, 6.691, 8.298], [1.728, 6.313, 10.253], [2.332, 7.063, 1.52], [5.082, 9.784, 8.992], [0.372, 1.814, 0.011], [2.204, 12.535, 1.785], [8.668, 10.679, 8.784], [3.46, 4.548, 3.854], [6.214, 4.475, 12.768], [5.682, 8.053, 3.486], [5.266, 6.719, 8.607], [4.477, 1.662, 6.069], [10.477, 8.766, 5.845], [0.321, 0.827, 2.109], [12.339, 8.68, 9.02], [1.094, 4.325, 3.838], [0.97, 5.135, 1.626], [8.463, 5.277, 9.883], [11.423, 12.92, 1.418], [4.893, 8.876, 5.522], [3.971, 4.988, 7.692], [7.968, 0.731, 3.321], [3.821, 0.807, 2.741], [1.829, 11.992, 8.624], [11.565, 7.97, 2.321], [9.34, 7.233, 1.989], [12.225, 7.873, 4.541], [2.726, 0.87, 4.778], [3.863, 3.066, 1.972], [7.614, 7.197, 8.761], [5.559, 10.628, 6.858], [5.954, 13.046, 2.337], [2.911, 5.015, 11.807], [9.663, 3.316, 0.446], [7.913, 7.555, 3.822], [9.835, 0.878, 11.163], [2.056, 3.549, 0.349], [8.326, 0.187, 12.845], [6.007, 6.787, 13.046], [9.484, 8.14, 12.903], [1.012, 3.03, 9.571], [7.156, 4.054, 5.992], [10.472, 4.694, 4.295], [12.572, 5.605, 4.944], [7.863, 10.833, 6.549], [11.289, 6.787, 12.043], [11.826, 3.371, 10.104]]}}, "structure_relaxed_by_dft": {"cubic_cell_side_angstrom": 13.089, "positions_angstrom": {"H": [[1.732, 2.994, 10.871], [0.497, 11.509, 12.604], [12.361, 0.8, 6.799], [11.051, 11.603, 1.985], [1.462, 7.359, 7.383], [3.041, 10.722, 11.367], [10.056, 9.516, 0.079], [11.871, 9.292, 1.728], [4.767, 11.847, 6.589], [2.277, 9.426, 8.093], [6.905, 9.675, 13.027], [8.225, 11.768, 12.922], [8.937, 10.52, 3.568], [0.439, 10.734, 4.983], [11.568, 13.014, 4.709], [1.5, 8.299, 1.601], [12.159, 3.875, 7.386], [4.585, 8.247, 8.575], [8.185, 12.242, 6.203], [3.43, 8.15, 11.849], [3.198, 0.952, 12.393], [12.148, 0.188, 9.307], [0.506, 11.395, 8.808], [5.666, 1.003, 5.458], [1.551, 1.499, 7.004], [5.925, 11.555, 2.296], [2.316, 12.588, 5.202], [11.031, 2.595, 9.077], [8.66, 12.585, 3.883], [11.097, 9.815, 6.729], [5.637, 9.167, 2.454], [0.763, 8.815, 11.891], [6.974, 1.226, 10.226], [7.847, 1.107, 6.428], [2.71, 7.364, 9.87], [2.102, 11.304, 2.634], [2.285, 11.637, 7.218], [5.022, 6.627, 10.151], [2.463, 12.111, 0.405], [6.377, 6.963, 1.392], [10.256, 3.237, 6.895], [5.037, 7.617, 6.348], [3.121, 9.652, 3.322], [10.421, 9.756, 11.008], [8.35, 12.092, 9.227], [6.311, 12.445, 9.959]], "Si": [[1.054, 8.794, 7.523], [10.135, 5.001, 1.972], [7.537, 3.688, 8.382], [1.957, 1.263, 8.423], [4.935, 13.007, 10.012], [10.265, 2.706, 5.494], [3.494, 11.158, 10.017], [6.253, 1.147, 0.353], [3.674, 6.83, 3.355], [8.117, 3.817, 11.733], [8.681, 9.587, 4.704], [4.761, 4.0, 5.726], [3.721, 6.996, 12.751], [4.548, 1.318, 11.865], [10.825, 10.368, 9.703], [0.736, 1.995, 4.142], [0.77, 9.31, 5.285], [8.079, 2.007, 5.257], [7.209, 9.214, 9.908], [11.366, 2.489, 12.206], [12.764, 5.226, 7.186], [2.852, 8.732, 4.472], [7.322, 8.534, 12.147], [11.481, 12.526, 10.412], [0.038, 7.824, 11.034], [6.225, 3.202, 1.613], [12.706, 12.708, 12.426], [4.322, 1.481, 8.368], [9.345, 7.113, 7.109], [9.442, 1.175, 1.501], [4.661, 3.616, 11.243], [8.607, 5.81, 5.298], [12.014, 1.174, 5.396], [1.657, 4.946, 8.402], [12.023, 6.015, 1.08], [10.792, 5.462, 10.176], [5.247, 3.55, 9.034], [8.16, 2.106, 10.059], [11.321, 6.692, 8.303], [1.709, 6.323, 10.27], [2.328, 7.055, 1.507], [5.098, 9.769, 9.005], [0.371, 1.82, 0.016], [2.205, 12.535, 1.803], [8.672, 10.691, 8.789], [3.47, 4.558, 3.839], [6.199, 4.459, 12.751], [5.676, 8.076, 3.471], [5.274, 6.703, 8.672], [4.473, 1.67, 6.058], [10.473, 8.77, 5.857], [0.322, 0.832, 2.121], [12.347, 8.695, 9.009], [1.105, 4.334, 3.836], [0.98, 5.12, 1.616], [8.483, 5.267, 9.889], [11.431, 12.929, 1.399], [4.879, 8.866, 5.529], [3.95, 5.008, 7.701], [7.98, 0.708, 3.321], [3.814, 0.825, 2.741], [1.844, 12.009, 8.592], [11.554, 7.961, 2.325], [9.331, 7.22, 1.997], [12.211, 7.861, 4.547], [2.718, 0.876, 4.776], [3.878, 3.075, 1.961], [7.628, 7.194, 8.797], [5.568, 10.619, 6.863], [5.95, 13.053, 2.342], [2.904, 5.016, 11.801], [9.648, 3.311, 0.442], [7.895, 7.546, 3.823], [9.831, 0.891, 11.169], [2.071, 3.536, 0.349], [8.311, 0.171, 12.831], [6.019, 6.767, 13.037], [9.5, 8.151, 12.925], [1.01, 3.03, 9.574], [7.156, 4.038, 5.986], [10.462, 4.698, 4.292], [12.567, 5.601, 4.936], [7.876, 10.828, 6.553], [11.292, 6.784, 12.066], [11.816, 3.358, 10.095]]}}, "run_times": ["melt and quenches on learned NEPs in LAMMPS, and an anneal on PET-MAD-S 1.6, 6 runs (131 to 132 atoms): 7,900 to 14,674 s each on 4 vCPUs (AMD EPYC).", "r²SCAN+rVV10 relaxation in VASP, 5 runs (131 to 132 atoms): 309 to 1,299 s each on 16 vCPUs (AMD EPYC).", "r²SCAN response to a field in VASP, with no result, 2 runs: 56 to 84 s each on 16 vCPUs (AMD EPYC).", "r²SCAN+rVV10 elastic constants in VASP, 5 runs (131 to 132 atoms): 630 to 1,256 s each on 16 vCPUs (AMD EPYC, Intel Xeon).", "HSE06 levels in VASP, 4 runs (131 to 132 atoms): 69 to 511 s each on 16 vCPUs (AMD EPYC).", "r²SCAN optical spectrum in VASP, 4 runs (131 to 132 atoms): 286 to 590 s each on 16 vCPUs (AMD EPYC).", "r²SCAN response to a field in VASP, 2 runs (131 to 132 atoms): 1,019 to 1,522 s each on 16 vCPUs (AMD EPYC).", "r²SCAN+rVV10 force constants in VASP, 2 runs (131 to 132 atoms): 576 to 624 s each on 16 vCPUs (AMD EPYC).", "r²SCAN response to a field in VASP (again, by damped steps, as the Born charges had missed their sum rule) (132 atoms): 4,762 s on 16 vCPUs (AMD EPYC)."]}